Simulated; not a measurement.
{"property": "formation energy and charge levels of a defect in a 2D semiconductor or insulator", "host": "monolayer SnS (puckered)", "formula": "SnS", "defect": "an adatom of Hf", "symbol": "Hf_ad", "series": ["Adatoms on monolayer SnS, with what is put in changing", "Monolayers with Hf as an adatom, with the host changing"], "method": "Plane-wave PAW DFT in our DFT code, on a free-standing monolayer that repeats only in its plane, with no symmetry and no vibrations. r²SCAN+rVV10 made 114 rough relaxations in a cell of 48 sites at one k-point, from different sites, remade bonds, random moves and net spins, and from the lowest neutral shapes among 120 relaxations in a learned potential. The search had no starts from the learned potential PET-MAD. In 3,051 other cases its starts gave a neutral form over 0.1 eV (4% of a typical gap) below the other first starts' in 1.0%, and such a form of another defect in 2.4%. That test covered only neutral states. r²SCAN+rVV10 relaxed the lowest few at each charge in the main cell of 100 sites at Γ, and HSE06, which has no dispersion here, relaxed the lowest few of those, and each charge's shape at the next. r²SCAN+rVV10 also tried HSE06's lowest. rev-vdW-DF2 relaxed only r²SCAN+rVV10's lowest, or failing that HSE06's. Each of these three functionals has its own lattice, which is held. Forces were brought under 0.025 eV/Å. The charges from −2 to +2 were tried. The screened hybrid is a single point on HSE06's structure. It is r²SCAN with a share of exact exchange that follows the sheet's calculated screening, from 10% at short range to 100% at long range. Spin–orbit coupling is only in the values that name it, which are single points with any moment along the normal. Each listed charge's lowest state in the main cell was tested by our DFT code's search for lower electronic states. A charged cell is corrected to a lone defect by our own form of the dielectric-slab correction (after Komsa and others, Phys. Rev. X 4, 031044), with r²SCAN+rVV10's static polarisabilities and the far atoms' potentials.", "lab_check_and_known_error": "This kind missed its lab check for levels, sites and ionisation energies, and passed it for the type of doping. The levels were measured by tunnelling in Mo and W dichalcogenides on substrates, while these sheets are free, and are themselves uncertain by 0.1 to 0.35 eV. With spin–orbit shifts added, HSE06's one-electron levels missed 21 measured depths by 0.30 eV on average (14% of the gap, against a mark of 10%), mostly by being shallower, and ordered 87% of clearly different pairs rightly. Its charge transition levels missed 12 by 0.29 eV (15%), the screened hybrid's by 0.27 (14%), and both ordered only 55% rightly. HSE06 had the measured type of doping in 24 of 26 cases, and the site, shape or spin in 10 of 14, some of them measured on thicker crystals, and two hosts' ionisation energies missed by 3% on average. Before doubtful measurements were set aside those were 25 of 29, 10 of 15 and, for three hosts, 6%. No formation energy was checked against a measurement. In r²SCAN+rVV10, and mostly in Mo and W dichalcogenides, a cell about twice as large moved formation energies and levels by 0.02 eV on average (under 1% of the mean energy or gap), though a shallow carrier's can move by 0.2. In that functional VASP repeated 49 formation energies to 0.02 eV on average (0.7% of their mean size), and 99 levels to under 0.01 eV (0.3% of the gap). In 59 cases from across this kind, a search with three times the starts found an HSE06 state that was over 0.1 eV lower (4% of a typical gap) at 10 of 195 charges, by up to 0.85 eV, though at none in a Mo or W dichalcogenide.", "definitions": "A defect counts as named while its guests stay near their sites and no other atom leaves its own by most of a bond. Other defects of the same atoms, such as swaps, weren't searched in full. Charge transition levels are thermodynamic, between the lowest shapes and spins found at each charge, and include the weakly screened energy of charging a sheet in vacuum. Of the band gaps, only the screened hybrid's and G₀W₀'s have that energy too, so a level just beyond another method's edge (a negative depth) can be inside a free sheet's gap. The screened hybrid's depths can be a few tenths of an eV too large, as its gap is mostly wider than G₀W₀'s and lacks spin–orbit coupling. A substrate or a dielectric would narrow the gap, and make donors and acceptors shallower. A carrier spreads over the cell if its mean weight on the outer half of the atoms is over 60% of that on all. A charge that is only such a carrier isn't counted, and a method that doesn't hold a charge has no value for its levels. A defect that is positive at mid-gap acts as a donor, and one that is negative as an acceptor, while a neutral one may still be a deep trap. There two charges are given where a level lies within 0.1 eV, and a neutral defect's spread carrier counts as given up. The screening length is 2π times the in-plane polarisability. One-electron levels are Kohn–Sham eigenvalues above that method's valence band, aligned by the far atoms with no charge correction. They're among the ten bands on either side of the last filled one, less those that spread over the cell. Without spin or spin–orbit coupling each holds two electrons. HSE06's solid reservoirs have r²SCAN+rVV10's cells, which are scaled to its own minimum unless they hold layers, chains or molecules. In a limit that is rich in one of the host's elements, the monolayer sets the other's, and no further compound is considered. A method in which the monolayer is unstable against its elements has no such limits. Heights count from the bent sheet, and nearest atoms are in Å from the defect's middle, with z along the normal. Moments are Hirshfeld's. A small v is a vacancy.", "notes": ["In HSE06 and r²SCAN+rVV10 neutral Hf_ad is metastable, since the same atoms are lower as another defect, which is described at the end. No barrier between them was calculated, and no other neutral value is of that form.", "Hf_ad(+2) fits the model of its charge poorly, so its correction is less sure.", "Hf_ad(-1) is counted, in r²SCAN+rVV10 and the runs that start from it, with a net spin of 3 μB.", "Hf_ad(-1) has another spin within 0.05 eV in HSE06, so its spin is undecided.", "Hf_ad(-2) was 3.01 eV lower, in r²SCAN+rVV10's search, in a cell that had distorted as a whole, which isn't counted.", "Hf_ad(-2) bends or strains the whole cell, so its energy depends on the cell's size.", "Hf_ad(-2) fits the model of its charge poorly, so its correction is less sure.", "At the charge 0 the atoms ended as another defect than HSE06's, or didn't settle, in rev-vdW-DF2, so those values are left out.", "At the charge -2 the atoms ended as another defect than HSE06's, or didn't settle, in rev-vdW-DF2, so those values are left out.", "In the screened hybrid the charge -1 isn't listed as stable, since it's the lowest only at Fermi levels where the perfect sheet itself traps carriers, or within 0.05 eV of those.", "In the screened hybrid the charge -2 isn't listed as stable, since it's the lowest only at Fermi levels where the perfect sheet itself traps carriers, or within 0.05 eV of those."], "host_values": {"lattice_constants_Å": {"HSE06": [3.965, 4.439], "r²SCAN+rVV10": [3.959, 4.353], "rev-vdW-DF2": [4.053, 4.243]}, "bonds_in_HSE06_Å": {"Sn–S": [2.57, 2.66]}, "band_gap_eV": {"HSE06": 2.23, "screened hybrid": 3.08, "r²SCAN+rVV10": 1.87, "rev-vdW-DF2": 1.51, "r²SCAN+rVV10 with spin–orbit coupling": 1.79, "G₀W₀ from r²SCAN, on HSE06's structure": 3.07}, "valence_band_from_the_vacuum_eV": {"HSE06": -5.21, "screened hybrid": -5.67, "r²SCAN+rVV10": -4.95, "rev-vdW-DF2": -4.79, "r²SCAN+rVV10 with spin–orbit coupling": -4.96}, "static_screening_length_in_r²SCAN+rVV10_Å": 79.6, "carriers_trapped_by_the_perfect_sheet": {"about": "In the same cells and methods, the sheet with no defect was searched for a pair of holes or of electrons that traps itself, from joined atoms and broken bonds, and in HSE06 for a single carrier, from a few distortions. A positive depth means that they are lower trapped than in the band, and a negative one that the state is metastable. No barrier to trapping was calculated, and none of this was checked against a measurement.", "states": [{"carriers": "an electron", "structure_in_HSE06": "Of the host's atoms, these have drawn together: S–Sn from 3.37 to 2.67 Å. Of the host's atoms, these have drawn apart: S–Sn from 2.66 to 3.12 Å, S–Sn from 2.66 to 3.15 Å and S–Sn from 2.66 to 3.26 Å. The sheet bends by 0.3 Å across the cell. The largest moment is 0.31 μB, on Sn.", "transition": "(0/-1)", "below_the_conduction_band_eV": {"HSE06": -0.44, "screened hybrid": -0.01}}, {"carriers": "two electrons", "structure_in_HSE06": "Of the host's atoms, these have drawn together: S–Sn from 3.37 to 2.61 Å, S–Sn from 3.37 to 2.69 Å, S–Sn from 3.37 to 2.75 Å and Sn–Sn from 4.16 to 3.01 Å. Of the host's atoms, these have drawn apart: S–Sn from 2.66 to 3.18 Å, S–Sn from 2.66 to 3.24 Å and S–Sn from 2.66 to 3.52 Å. The sheet bends by 0.4 Å across the cell.", "transition": "(0/-2)", "below_the_conduction_band_eV": {"HSE06": -0.16, "screened hybrid": 0.28, "r²SCAN+rVV10": -0.3}}, {"carriers": "a hole", "structure_in_HSE06": "No bond is made or broken. The sheet bends by 0.2 Å across the cell. The largest moment is 0.32 μB, on Sn.", "transition": "(+1/0)", "above_the_valence_band_eV": {"HSE06": -0.15, "screened hybrid": 0.23}}, {"carriers": "two holes", "structure_in_HSE06": "Of the host's atoms, these have drawn together: S–Sn from 3.37 to 2.60 Å (×2). Of the host's atoms, these have drawn apart: S–Sn from 2.66 to 3.47 Å (×2). The sheet bends by 0.5 Å across the cell.", "transition": "(+2/0)", "above_the_valence_band_eV": {"HSE06": -0.08, "screened hybrid": 0.26, "r²SCAN+rVV10": -0.36}}]}, "formation_energy_eV_per_formula_unit": {"HSE06": -0.82, "r²SCAN+rVV10": -0.77, "rev-vdW-DF2": -0.83}}, "formation_energy_when_neutral_eV": {"caution": "Some of these results are doubtful; see the notes after them.", "from hcp Hf": {"HSE06": 3.02, "r²SCAN+rVV10": 3.23}, "notes_on_the_results": {"caution": ["In HSE06 the neutral adatom has moved one of the sheet's atoms 1.4 Å off its site, so this isn't a plain adatom's value. At the charge 0 the same atoms were 3.4 eV lower as another defect, in HSE06, which isn't counted. The defect bends or strains the whole cell, so its energies depend on the cell's size, and a substrate would change them."]}}, "energy_released_as_the_free_neutral_atom_joins_the_sheet_eV": {"HSE06": 3.09, "r²SCAN+rVV10": 3.45}, "agreement_of_the_methods": "HSE06 and r²SCAN+rVV10 agree on the sign of the formation energy from the elements, and span 0.21 eV, or 7% of the largest. HSE06, screened hybrid and r²SCAN+rVV10 agree on its charge at mid-gap. From the vacuum, the 4 functionals' (+2/+1) levels span 0.40 eV, or 18% of HSE06's gap. From the vacuum, the 3 functionals' (+1/0) levels span 0.11 eV, or 5% of HSE06's gap. From the vacuum, the 3 functionals' (0/-1) levels span 0.17 eV, or 8% of HSE06's gap. From the vacuum, the 3 functionals' (-1/-2) levels span 0.10 eV, or 4% of HSE06's gap. From the vacuum, the 3 functionals' (0/-2) levels span 0.04 eV, or 2% of HSE06's gap.", "states": [{"charge": 2, "method": "HSE06", "net_spin_μB": 2, "structure": "One Sn lies 0.21 Å inwards and 1.07 Å sideways from a site of Sn, with 3 S at 2.50 and 2.58 (×2) Å and 1 Hf at 2.93 Å. From it, that site's other neighbours are 2 S at 3.67 Å. One Hf lies 0.64 Å beyond the sheet's outer plane of atoms, bridging two atoms, with 2 S at 2.43 Å and 2 Sn at 2.93 and 2.98 Å. The sheet bends by 0.2 Å across the cell.", "largest_moments_μB": ["Hf 1.36", "Sn 0.15", "Sn 0.09"], "Bader_charges_e": ["Sn +0.88", "Hf +1.33"], "charge_correction_eV": 2.07, "nearest_atoms": ["Sn 0.00 1.39 1.25", "Hf 0.00 -1.39 2.18", "S 2.30 -1.48 1.39", "S -2.29 -1.47 1.37", "S 0.00 1.02 -1.22", "S 1.89 3.13 1.02", "S -1.89 3.13 1.01", "Sn 0.00 -4.26 1.39", "Sn 0.00 5.11 1.35", "Sn 2.08 2.70 -1.56", "Sn -2.07 2.70 -1.56", "S 0.00 -3.65 -1.07", "Sn 2.02 -1.86 -1.20", "Sn -2.01 -1.87 -1.22"], "next_states_found": [{"higher_by_eV": {"HSE06": 0.65}, "net_spin_μB": 0, "structure": "One Sn lies 0.28 Å outwards and 1.24 Å sideways from a site of Sn, with 2 S at 2.55 and 2.66 Å, 1 Hf at 2.97 Å and 1 Sn at 3.12 Å. From it, that site's other neighbours are 1 S at 3.97 Å. One Hf lies 1.06 Å beyond the sheet's outer plane of atoms, bridging two atoms, with 2 S at 2.27 and 2.38 Å and 2 Sn at 2.95 and 2.97 Å. Of the host's atoms, these have drawn apart: S–Sn from 2.66 to 3.14 Å and S–Sn from 2.66 to 3.61 Å. The sheet bends by 0.4 Å across the cell."}]}, {"charge": 1, "method": "HSE06", "net_spin_μB": 1, "structure": "One Sn lies 0.24 Å outwards and 1.29 Å sideways from a site of Sn, with 2 S at 2.56 and 2.70 Å, 1 Hf at 2.96 Å and 1 Sn at 3.04 Å. From it, that site's other neighbours are 1 S at 4.14 Å. One Hf lies 0.91 Å beyond the sheet's outer plane of atoms, bridging two atoms, with 2 S at 2.36 and 2.44 Å and 2 Sn at 2.93 and 2.96 Å. Of the host's atoms, these have drawn apart: S–Sn from 2.66 to 3.51 Å. The sheet bends by 0.5 Å across the cell.", "largest_moments_μB": ["Hf 0.86"], "Bader_charges_e": ["Sn +0.46", "Hf +1.43"], "charge_correction_eV": 0.57, "nearest_atoms": ["Sn -0.91 0.93 2.09", "Hf 0.57 -1.55 2.70", "S 0.07 1.12 -0.27", "S 2.62 -1.17 1.60", "S -1.65 -1.63 1.68", "Sn 0.39 -4.18 1.41", "S -1.71 3.72 1.32", "Sn -3.95 1.02 1.92", "S 2.27 3.49 1.55", "Sn 2.13 2.79 -0.88", "Sn 2.38 -1.47 -1.01", "S -3.63 1.20 -0.60", "Sn -1.63 -1.63 -0.95", "Sn -1.68 2.89 -1.13"]}, {"charge": 0, "method": "HSE06", "net_spin_μB": 2, "structure": "One Sn lies 0.24 Å beyond the sheet's outer plane of atoms, with 2 S at 2.59 and 2.77 Å, 1 Hf at 2.95 Å and 1 Sn at 3.00 Å. One Hf lies 0.85 Å beyond the sheet's outer plane of atoms, bridging two atoms, with 2 S at 2.41 and 2.46 Å and 2 Sn at 2.90 and 2.95 Å. A site of Sn is empty, and around it S–S is 3.92, 4.15 and 4.50 Å, against 3.66 and 3.96 Å in the perfect sheet. Of the host's atoms, these have drawn apart: S–Sn from 2.66 to 3.52 Å. The sheet bends by 0.5 Å across the cell.", "largest_moments_μB": ["Hf 1.37", "Sn 0.16", "Sn 0.07"], "Bader_charges_e": ["Sn +0.42", "Hf +1.22"], "nearest_atoms": ["Sn -0.98 0.92 2.10", "Hf 0.58 -1.51 2.70", "S 0.09 1.09 -0.25", "S 2.79 -1.35 1.74", "S -1.70 -1.74 1.79", "Sn 0.45 -4.17 1.55", "S -1.65 3.68 1.34", "Sn -3.97 0.95 1.85", "S 2.32 3.46 1.59", "Sn 2.18 2.72 -0.83", "Sn 2.40 -1.55 -0.85", "Sn -1.57 -1.70 -0.83", "Sn -1.63 2.85 -1.13", "S -3.64 1.21 -0.66"]}, {"charge": -1, "method": "HSE06", "net_spin_μB": 1, "structure": "One Sn lies 0.37 Å outwards and 1.06 Å sideways from a site of Sn, with 2 S at 2.57 and 2.70 Å and 1 Sn at 2.93 Å. From it, that site's other neighbours are 2 S at 3.66 and 4.05 Å. One Hf lies 1.33 Å beyond the sheet's outer plane of atoms, bridging two atoms, with 2 S at 2.41 and 2.46 Å and 2 Sn at 2.82 and 2.97 Å. Of the host's atoms, these have drawn apart: S–Sn from 2.66 to 3.61 Å. The sheet bends by 0.5 Å across the cell.", "largest_moments_μB": ["Hf 0.87", "Sn 0.07", "Sn 0.05"], "Bader_charges_e": ["Sn +0.72", "Hf +1.06"], "charge_correction_eV": 0.58, "nearest_atoms": ["Sn -1.96 1.68 2.21", "Hf 1.96 -1.68 3.01", "S -2.42 1.26 -0.28", "S 3.59 -1.29 1.29", "S -0.14 -1.46 1.75", "S -0.71 3.89 1.28", "Sn 1.58 -4.02 1.49", "Sn 0.86 0.93 2.10", "S -4.62 -1.29 1.52", "S -4.56 3.72 1.41", "Sn -4.42 2.92 -1.00", "Sn -4.43 -1.39 -1.00", "Sn -0.57 2.90 -1.15", "Sn -6.43 0.55 1.86", "Sn -0.37 -1.44 -1.00"], "next_states_found": [{"higher_by_eV": {"HSE06": 0.02}, "net_spin_μB": 3, "structure": "One Sn lies 0.33 Å outwards and 1.28 Å sideways from a site of Sn, with 2 S at 2.67 Å, 1 Hf at 2.90 Å and 1 Sn at 2.99 Å. From it, that site's other neighbours are 1 S at 4.09 Å. One Hf lies 1.17 Å beyond the sheet's outer plane of atoms, bridging two atoms, with 2 S at 2.44 and 2.46 Å and 2 Sn at 2.88 and 2.90 Å. Of the host's atoms, these have drawn apart: S–Sn from 2.66 to 3.61 Å. The sheet bends by 0.5 Å across the cell."}, {"higher_by_eV": {"HSE06": 0.43}, "net_spin_μB": 1, "structure": "One Hf lies 1.16 Å beyond the sheet's outer plane of atoms, with 1 S at 2.29 Å and 4 Sn at 2.81, 2.96 (×2) and 3.37 Å. Of the host's atoms, these have drawn apart: S–Sn from 2.66 to 3.16 Å and S–Sn from 2.66 to 3.61 Å. The sheet bends by 0.2 Å across the cell."}]}, {"charge": -2, "method": "HSE06", "net_spin_μB": 0, "structure": "One Sn lies 0.42 Å outwards and 1.18 Å sideways from a site of Sn, with 2 S at 2.57 and 2.66 Å and 1 Sn at 2.93 Å. From it, that site's other neighbours are 2 S at 3.87 and 4.18 Å. One Hf lies 1.17 Å beyond the sheet's outer plane of atoms, with 2 S at 2.45 and 2.48 Å and 3 Sn at 2.77, 2.96 and 3.04 Å. Of the host's atoms, these have drawn together: S–Sn from 3.37 to 2.62 Å. Of the host's atoms, these have drawn apart: S–Sn from 2.57 to 3.15 Å, S–Sn from 2.66 to 3.22 Å, S–Sn from 2.66 to 3.54 Å and S–Sn from 2.66 to 3.95 Å. The sheet bends by 0.5 Å across the cell.", "charge_correction_eV": 2.03, "nearest_atoms": ["Sn -1.15 1.51 2.30", "Hf 2.94 -2.02 2.87", "S -1.63 1.01 -0.17", "S 0.83 -1.74 1.65", "S 4.45 -1.23 1.07", "S 0.07 3.67 1.35", "Sn 2.41 -4.47 1.69", "Sn 1.65 0.64 2.18", "S -3.90 -1.54 1.56", "Sn 5.43 -3.43 2.09", "S -3.80 3.48 1.42", "Sn -3.63 2.62 -0.95", "Sn -3.69 -1.64 -0.94", "Sn 0.21 2.66 -1.06", "Sn -5.73 0.27 1.86"], "next_states_found": [{"higher_by_eV": {"HSE06": 0.07}, "net_spin_μB": 0, "structure": "One Sn lies 0.41 Å outwards and 1.16 Å sideways from a site of Sn, with 2 S at 2.57 and 2.67 Å and 1 Sn at 2.93 Å. From it, that site's other neighbours are 2 S at 3.84 and 4.16 Å. One Hf lies 1.18 Å beyond the sheet's outer plane of atoms, with 2 S at 2.48 Å and 3 Sn at 2.79 and 3.04 (×2) Å. Of the host's atoms, these have drawn together: S–Sn from 3.37 to 2.65 Å and Sn–Sn from 3.96 to 3.19 Å. Of the host's atoms, these have drawn apart: S–Sn from 2.66 to 3.20 Å, S–Sn from 2.66 to 3.49 Å and S–Sn from 2.66 to 3.85 Å. The sheet bends by 0.5 Å across the cell. Its moments are opposed (a broken-symmetry state), so this isn't a true gap between multiplets."}, {"higher_by_eV": {"HSE06": 0.27}, "net_spin_μB": 0, "structure": "One Hf lies 1.53 Å beyond the sheet's outer plane of atoms, in line with a site of Sn on the sheet's far side along the normal, with 1 S at 2.35 Å and 3 Sn at 2.78, 2.93 and 2.97 Å. Of the host's atoms, these have drawn apart: S–Sn from 2.66 to 3.41 Å, S–Sn from 2.66 to 3.46 Å and S–Sn from 2.66 to 3.63 Å. The sheet bends by 0.5 Å across the cell."}]}], "lowest_neutral_shapes_of_the_search": [{"method": "r²SCAN+rVV10, roughly, in the small cell", "above_the_lowest_eV": 0.0, "net_spin_μB": 2, "structure": "One Sn lies 0.23 Å outwards and 1.16 Å sideways from a site of Sn, with 3 S at 2.60, 2.66 and 2.93 Å, 1 Hf at 2.97 Å and 1 Sn at 3.01 Å. From it, that site's other neighbours are 1 S at 3.93 Å. One Hf lies 1.11 Å beyond the sheet's outer plane of atoms, bridging two atoms, with 2 S at 2.38 and 2.46 Å and 2 Sn at 2.81 and 2.97 Å. Of the host's atoms, these have drawn apart: S–Sn from 2.67 to 3.46 Å. The sheet bends by 0.2 Å across the cell."}, {"method": "r²SCAN+rVV10, roughly, in the small cell", "above_the_lowest_eV": 0.05, "net_spin_μB": 2, "structure": "One Hf lies 1.19 Å beyond the sheet's outer plane of atoms, bridging two atoms, with 2 S at 2.37 and 2.46 Å and 2 Sn at 2.81 and 2.92 Å. Of the host's atoms, these have drawn together: S–Sn from 3.31 to 2.77 Å and Sn–Sn from 3.96 to 2.93 Å. Of the host's atoms, these have drawn apart: S–Sn from 2.67 to 3.46 Å, S–Sn from 2.67 to 3.59 Å and S–Sn from 2.67 to 3.69 Å. The sheet bends by 0.2 Å across the cell."}, {"method": "r²SCAN+rVV10, roughly, in the small cell", "above_the_lowest_eV": 0.22, "net_spin_μB": 0, "structure": "One Sn lies 0.11 Å outwards and 1.05 Å sideways from a site of Sn, with 2 S at 2.58 and 2.68 Å, 1 Hf at 2.97 Å and 1 Sn at 3.02 Å. From it, that site's other neighbours are 1 S at 3.83 Å. One Hf lies 0.98 Å beyond the sheet's outer plane of atoms, bridging two atoms, with 2 S at 2.34 and 2.41 Å and 2 Sn at 2.71 and 2.97 Å. Of the host's atoms, these have drawn apart: S–Sn from 2.57 to 3.49 Å and S–Sn from 2.67 to 3.51 Å."}, {"method": "r²SCAN+rVV10, roughly, in the small cell", "above_the_lowest_eV": 0.32, "net_spin_μB": 4, "structure": "One Hf lies 1.04 Å beyond the sheet's outer plane of atoms, bridging two atoms, with 2 S at 2.43 and 2.47 Å and 2 Sn at 2.87 and 2.92 Å. Of the host's atoms, these have drawn together: S–Sn from 3.31 to 2.62 Å. Of the host's atoms, these have drawn apart: S–Sn from 2.67 to 3.45 Å and S–Sn from 2.67 to 3.69 Å."}], "the_same_neutral_atoms_as_another_defect": {"lower_by_eV": {"HSE06": 3.35, "r²SCAN+rVV10": 3.4}, "method": "HSE06", "net_spin_μB": 0, "structure": "One Sn lies 0.15 Å outwards and 1.27 Å sideways from a site of Sn, with 2 S at 2.57 and 2.69 Å and 2 Sn at 2.86 and 2.99 Å. From it, that site's other neighbours are 2 S at 3.56 and 4.26 Å. One Sn lies 1.49 Å beyond the sheet's outer plane of atoms, bridging two atoms, with 1 S at 2.61 Å and 2 Sn at 2.86 and 3.04 Å. One Hf lies 0.85 Å inwards and 0.73 Å sideways from a site of Sn, with 5 S at 2.32, 2.50 (×2), 2.56 and 2.58 Å and 2 Sn at 3.53 and 3.63 Å. Those two sites are 4.44 Å apart, in one plane of atoms. Of the host's atoms, these have drawn together: S–Sn from 3.37 to 2.67 Å, S–Sn from 3.37 to 2.70 Å, S–Sn from 3.37 to 2.72 Å, S–Sn from 3.37 to 2.73 Å and S–Sn from 3.37 to 2.78 Å, among others. Of the host's atoms, these have drawn apart: S–Sn from 2.66 to 3.12 Å, S–Sn from 2.66 to 3.15 Å, S–Sn from 2.66 to 3.39 Å, S–Sn from 2.66 to 3.40 Å (×2) and S–Sn from 2.66 to 3.55 Å. The sheet bends by 0.6 Å across the cell."}, "run_times": ["r²SCAN+rVV10 single point in our DFT code (48 atoms): 20 s on 4 vCPUs (AMD EPYC).", "r²SCAN+rVV10 rough relaxations of the search, up to eight in turn, in our DFT code, 22 runs (49 atoms): 292 to 11,558 s each on 4 vCPUs (AMD EPYC 9755).", "relaxations with a learned potential, and not DFT (49 atoms): 16 s on one shared H100.", "r²SCAN+rVV10 single point in our DFT code, 7 runs (100 to 101 atoms): 27 to 300 s each on 16 vCPUs (AMD EPYC, AMD EPYC 9755).", "r²SCAN+rVV10 relaxation in our DFT code, 18 runs (101 atoms): 203 to 2,573 s each on 16 vCPUs (AMD EPYC 9755, Intel Xeon 6975P-C, Intel Xeon Platinum 8124M, Intel Xeon Platinum 8488C).", "HSE06 single point in our DFT code (100 atoms): 14 s on one H100.", "HSE06 relaxation in our DFT code, 28 runs (101 atoms): 13 to 79 s each on one H100.", "r²SCAN+rVV10 search for a lower electronic state in our DFT code, 7 runs (101 atoms): 295 to 1,944 s each on 16 vCPUs (AMD EPYC 9755, Intel Xeon Platinum 8124M, Intel Xeon Platinum 8488C).", "HSE06 search for a lower electronic state in our DFT code, 7 runs (101 atoms): 33 to 94 s each on one H100.", "screened hybrid single point in our DFT code (100 atoms): 29 s on one H100.", "screened hybrid single point with a search for a lower electronic state in our DFT code, 5 runs (101 atoms): 58 to 140 s each on one H100.", "rev-vdW-DF2 single point in our DFT code (100 atoms): 29 s on 16 vCPUs (AMD EPYC).", "rev-vdW-DF2 relaxation with a search for a lower electronic state in our DFT code, 5 runs (101 atoms): 333 to 1,530 s each on 16 vCPUs (AMD EPYC 9755).", "r²SCAN+rVV10 spin–orbit single point in our DFT code (100 atoms): 15 s on one H200.", "r²SCAN+rVV10 spin–orbit single point with a search for a lower electronic state in our DFT code, 5 runs (101 atoms): 28 to 37 s each on one H100."]}